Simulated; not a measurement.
{"formula": "Tl3NbSe3S", "space_group": "R3m", "property": "relaxed structure and formation energy", "method": {"name": "r²SCAN+rVV10", "program": "our DFT code"}, "notes": ["A learned potential took the relaxation's first steps, and DFT finished it. No distortion of lower symmetry was looked for, except any that an order of spins or orbitals brings, so the crystal may be unstable against one.", "The values with spin–orbit coupling rest on a further run, with no atom moved. All the others leave it out. In our tests on six compounds, our DFT code and VASP differed by 0.01 eV per atom on average in the coupling's effect on the formation energy.", "The hull is built from a list of measured and predicted phases of these elements, in the same method. Most of those were relaxed by a learned potential and then loosely by DFT, which in a few left the potential's cell as it was.", "In our tests the cohesive energies of 22 transition metals missed by 0.4 eV per atom on average, and a compound carries its elements' errors in proportion.", "Without spin–orbit coupling, which lowers free atoms of Tl, Pb, Bi and Po, the cohesive energy is too high.", "Our list of phases has no other structure of this formula, so none was compared.", "The gap in r²SCAN+rVV10 is typically 20 to 30% too narrow, by our tests.", "With spin–orbit coupling a gap in r²SCAN+rVV10 is usually too narrow, so it needn't be nearer the real one than the gap without."], "values": {"formation_energy_eV_per_atom": -0.702, "energy_above_hull_meV_per_atom": 6, "cohesive_energy_eV_per_atom": 3.83, "band_gap_eV": 2.08, "gap_is_direct": true, "least_direct_gap_eV": 2.08, "density_g_per_cm3": 6.8, "volume_Å3_per_atom": 29.75, "magnetic_order": "none", "formation_energy_with_spin_orbit_eV_per_atom": -0.648, "band_gap_with_spin_orbit_eV": 1.82, "least_direct_gap_with_spin_orbit_eV": 1.95, "dimensions_of_bonding": 3, "is_polar": true, "nearest_neighbours_Å": {"Nb–S": 2.26, "Nb–Se": 2.41, "Tl–S": 3.09}, "neighbours": {"Tl": "1 S at 3.09 Å and 3 Se (1 at 3.22 and 2 at 3.24 Å) [TlSSe₃, with angles of 74, 75, 124 and 134°; 1 more Se at 3.58 Å]", "Nb": "1 S at 2.26 Å and 3 Se at 2.41 Å [NbSSe₃ tetrahedron]", "Se": "1 Nb at 2.41 Å and 3 Tl (1 at 3.22 and 2 at 3.24 Å)", "S": "1 Nb at 2.26 Å and 3 Tl at 3.09 Å"}, "shortest_distances_of_other_pairs_Å": {"Tl–Nb": 3.88, "Tl–Tl": 3.91}, "lowest_mixture_of_other_formulas": [{"formula": "Tl3NbSe4", "space_group": "I-43m", "share_of_atoms": 0.5, "formation_energy_eV_per_atom": -0.677, "structure_is_from": "the Materials Project"}, {"formula": "Tl2Nb3S6", "space_group": "R32", "share_of_atoms": 0.229, "formation_energy_eV_per_atom": -1.159, "structure_is_by_analogy": true}, {"formula": "TlSe", "space_group": "I4/mcm", "share_of_atoms": 0.188, "formation_energy_eV_per_atom": -0.371, "structure_is_from": "the Materials Project"}, {"formula": "Tl5Se3", "space_group": "P4/n", "share_of_atoms": 0.083, "formation_energy_eV_per_atom": -0.415, "structure_is_from": "the Materials Project"}], "energy_above_that_mixture_meV_per_atom": 6}, "structure": {"cell": {"a": 11.163, "c": 6.615}, "sites": [["Tl", "9b", 0.1596, 0.8404, 0], ["Nb", "3a", 0, 0, 0.6434], ["Se", "9b", 0.1184, 0.8816, 0.5278], ["S", "3a", 0, 0, 0.9854]], "relaxed_in": "r²SCAN+rVV10", "before_relaxation": {"source": "a calculated one from the Open Quantum Materials Database", "space_group": "R3m", "cell": {"a": 11.291, "c": 6.871}, "sites": [["Tl", "9b", 0.1643, 0.8357, 0], ["Nb", "3a", 0, 0, 0.6613], ["Se", "9b", 0.1172, 0.8828, 0.544], ["S", "3a", 0, 0, 0.992]]}}, "notes_on_the_results": {"notes": ["Through its 3 Se and 1 S, Tl shares edges with 2 Nb, and corners with 8 Tl (Tl–S/Se–Tl 116 to 128°). Through its 3 Se and 1 S, Nb shares edges with 6 Tl.", "The formation energy is relative to hcp Tl, bcc Nb, trigonal Se and orthorhombic S₈.", "The relaxed crystal is itself among the listed phases, one from OQMD.", "No moments survive from a start with parallel spins.", "The band gap is direct, at the zone-boundary point k = (0.5, 0, 0.5). Here k is in the reciprocal axes of the conventional cell."], "on_the_method": {"known_error": "On compounds with a large volume per atom in our tests, it missed measured formation enthalpies by 0.06 eV per atom and volumes by 1.7% on average. Its competing phases and elements may have used any of our builds. Put on one zero, their energies agreed within 0.13 meV per atom in nine of ten, but about one magnetic run in fifty ended in another state."}}, "run_times": {"relaxation_and_ground_state": ["The learned potential PET-MAD, first guess at the structure, which DFT may not use (8 atoms): 11 s on 4 vCPUs (Intel Xeon).", "Our DFT code, r²SCAN+rVV10 single point, 2 runs (8 atoms): 5 s (3×3×3 k-mesh) and 12 s (32 k-points, spin-polarised) on 4 vCPUs (AMD EPYC).", "Our DFT code, r²SCAN+rVV10 relaxation (8 atoms, 32 k-points, 7 steps): 16 s on 4 vCPUs (AMD EPYC).", "Our DFT code, r²SCAN+rVV10 relaxation (8 atoms, 6×6×6 k-mesh, 6 steps): 17 s on 16 vCPUs (Intel Xeon).", "Our DFT code, r²SCAN+rVV10 single point with band energies, 2 runs (8 atoms, 54 k-points): 8 s (bands at 10 k-points) and 12 s (bands at 38 k-points) on 4 vCPUs (AMD EPYC).", "Our DFT code, r²SCAN+rVV10+SOC single point with band energies, 2 runs (8 atoms, 3×3×3 k-mesh): 7 s (with a search for the band edges over many further k-points) and 10 s (bands at 9 k-points) on 16 vCPUs (AMD EPYC).", "Together these used 13 vCPU-minutes."]}}